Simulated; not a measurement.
{"formula": "GaTi8N4", "space_group": "I4/m", "property": "plasma frequency and Fermi velocity", "method": {"name": "r²SCAN", "program": "The DFT code and BoltzTraP2 26.3.1", "known_error": "In our tests on 28 metals, its plasma frequencies missed the measured ones by 13% in the median and were mostly too high, most of all in the magnets Fe and FeSn, at 1.7 and 2.6 times the measured."}, "notes": ["BoltzTraP2 interpolated the bands from 414 irreducible k-points. The sums over the Fermi surface are at 300 K, without spin–orbit coupling. The plasma frequency is Drude's, unscreened. All electrons are taken to have one mean free path λ, which isn't calculated. Correlations that make electrons heavier are left out."], "structure": {"cell": {"a": 10.366, "c": 3.021}, "sites": [["Ga", "2a", 0, 0, 0], ["Ti", "8h", 0.0415, 0.3394, 0], ["Ti", "8h", 0.3161, 0.3537, 0], ["N", "8h", 0.1538, 0.6802, 0]], "relaxed_in": "r²SCAN", "starting_structure": "a calculated one from the Alexandria database"}, "values": {"plasma_frequency_eV": 2.67, "rms_fermi_velocity_1e5_m_per_s": 2.6, "resistivity_times_mean_free_path_1e-16_ohm_m2": 19.3, "lowest_plasma_frequency_eV": 1.88, "highest_plasma_frequency_eV": 3.77, "resistivity_times_mean_free_path_along_best_axis_1e-16_ohm_m2": 10.5, "resistivity_times_mean_free_path_along_worst_axis_1e-16_ohm_m2": 33.3}, "ground_state": {"method": "r²SCAN", "program": "dft", "energy_above_hull_meV_per_atom": 49, "magnetic_order": "none"}, "notes_on_the_results": {"notes": ["The plasma frequency is 1.88 eV in the ab plane and 3.77 along c, with a root mean square of 2.67.", "The resistivity times λ is 33.3 × 10⁻¹⁶ Ω m² in the ab plane and 10.5 along c, with a harmonic mean of 19.3.", "The remaining notes are on the crystal's structure and ground state.", "The crystal's relaxation began in space group C2/m with 13 atoms in the primitive cell, and ended within 0.03 Å of the higher symmetry of space group I4/m."]}, "run_times": {"this_property": ["r²SCAN single point with band energies, 3 runs (13 atoms, 324 k-points): from 10 s (bands at 148 k-points) to 17 s (bands at 414 k-points) on 16 vCPUs (AMD EPYC), summing to 37 s.", "BoltzTraP2, band interpolation and Boltzmann transport, 2 runs (13 atoms, 7 bands): 3 s (148 irreducible k-points) and 3 s (414 irreducible k-points) on 4 vCPUs (AMD EPYC).", "Together these used 10 vCPU-minutes."]}}